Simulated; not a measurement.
{"formula": "Rb2(O2)F6", "space_group": "P1", "property": "effective masses", "method": {"name": "r²SCAN without spin–orbit coupling or phonons, as the bare bands' conductivity masses, averaged over each edge's carriers at 300 K", "program": "The DFT code and BoltzTraP2 26.3.1"}, "notes": ["A carrier's mass is the harmonic mean over directions.", "The distance to the next band is the least at one k-point, among the states within 0.1 eV of the edge.", "Values are capped at 50 mₑ. A heavier mass is only rough, and the interpolation's noise can make it far too light.", "Coordinates of k are in the reciprocal axes of the conventional cell.", "The remaining notes are on the crystal's structure and ground state.", "DFT overbinds the F₃⁻ ion. In our test of the free ion, F⁻ and F₂ bind by 1.03 eV in CCSD(T), but by 1.76 in r²SCAN and 1.24 in HSE06. So a crystal that holds it can seem more stable than it is, by about that difference for each ion. In our tests on three salts of Br₃⁻ and I₃⁻, which are measured from the solid halogens, r²SCAN and HSE06 differed by under 0.1 eV, against 0.6 to 0.7 for those of F₃⁻.", "The gap of a halide in r²SCAN is typically 25 to 35% too narrow, by our tests."], "caution": "Some of these results are doubtful; see the notes after them.", "structure": {"cell": {"a": 5.248, "b": 5.736, "c": 6.447, "alpha": 69.37, "beta": 89.7, "gamma": 87.97}, "sites": [["Rb", "1a", 0, 0, 0], ["Rb", "1a", 0.5001, 0.4174, 0.2389], ["O", "1a", 0.5581, 0.8075, 0.5992], ["O", "1a", 0.7231, 0.6569, 0.639], ["F", "1a", 0.0141, 0.2276, 0.3341], ["F", "1a", 0.0477, 0.9946, 0.5672], ["F", "1a", 0.5138, 0.9034, 0.272], ["F", "1a", 0.6054, 0.3709, 0.7162], ["F", "1a", 0.4992, 0.8604, 0.8616], ["F", "1a", 0.9934, 0.4797, 0.0686]], "relaxed_in": "r²SCAN", "starting_structure": "a calculated one from the Open Quantum Materials Database"}, "values": {"electron_mass_mₑ": 4.6, "electron_masses_by_direction_mₑ": {"at 17° from the normal to the ab plane": 2.0, "at 18° from b": 9.3, "at 3° from a": 23}, "electron_density_of_states_mass_mₑ": 6.4, "effective_density_of_conduction_states_at_300_K_per_cm3": 4e+20, "conduction_bottom_at": "zone-boundary point k = (0, 0, 0.5)", "distance_to_the_next_conduction_band_eV": 0.04, "hole_mass_mₑ": 1.8, "hole_masses_by_direction_mₑ": {"along c": 0.6, "at 2° from the normal to the ac plane": "over 50", "normal to the bc plane": "over 50"}, "hole_density_of_states_mass_mₑ": 12, "effective_density_of_valence_states_at_300_K_per_cm3": 1.1e+21, "valence_top_at": "zone-boundary point k = (0, 0, 0.5)", "distance_to_the_next_valence_band_eV": 0.3}, "ground_state": {"method": "r²SCAN", "program": "dft", "energy_above_hull_meV_per_atom": 27, "magnetic_order": "none"}, "notes_on_the_results": {"notes": ["Holes, whose edge lies at the zone-boundary point k = (0, 0, 0.5): 0.60 mₑ along c, 760 at 2° from the normal to the ac plane and 3100 normal to the bc plane, with a harmonic mean of 1.79. Their density-of-states mass, with all bands and valleys, is 12.2 mₑ. At the edge's own wavevector, the next band lies 0.40 eV lower. Among the states within 0.1 eV of the edge, that vertical distance falls to about 0.30 eV.", "The remaining notes are on the crystal's structure and ground state.", "The crystal's relaxation moved far from the starting structure."], "on_the_method": {"known_error": "We have no test on bands as narrow as its electrons', whose masses depend strongly on the functional, and whose real carriers often hop as small polarons, while in our tests the holes' masses of nine semiconductors were 13% off HSE06's."}}, "run_times": {"this_property": ["r²SCAN single point with band energies, 5 runs (10 atoms, 60 k-points): from 8 s (bands at 141 k-points) to 22 s (bands at 320 k-points) on 16 vCPUs, summing to 77 s.", "r²SCAN single point with band energies (10 atoms, 60 k-points, bands at 1 k-point): 15 s on 4 vCPUs (Intel Xeon).", "BoltzTraP2, band interpolation and Boltzmann transport (10 atoms, 6 bands, 675 irreducible k-points): 10 s on 4 vCPUs (AMD EPYC).", "Together these used 22 vCPU-minutes."]}}